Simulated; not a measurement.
{"formula": "OsOCl2", "space_group": "Immm", "property": "refractive index and optical absorption", "method": {"name": "r²SCAN+rVV10 by independent particles, moved to HSE06's gap, without excitons, local fields, phonons or spin–orbit coupling", "program": "dft", "known_error": "We have no test on magnets, and in our tests on 54 other crystals with direct gaps over 1.2 eV, it missed the refractive index measured below the gap by 3% on average."}, "notes": ["Spin–orbit coupling, which is left out, may change the gap and this spectrum.", "The onsets share the error of HSE06's gap. In our one test on a magnet of a 4d or 5d metal HSE06's gap was about 2 eV wider than the measured one, and in 44 magnetic insulators of 3d metals it missed by 0.7 eV on average.", "The remaining notes are on the crystal's structure and ground state.", "Without a U, the gap in r²SCAN+rVV10 of a compound with moments on an open d shell can be several times too narrow.", "The magnetic orders were compared without spin–orbit coupling, which is strong on Os, and can change which is lowest.", "r²SCAN+rVV10 can choose the wrong magnetic order, or give one to a crystal that really has none."], "caution": "Some of these results are doubtful; see the notes after them.", "values": {"refractive_index_at_long_wavelengths": 3.42, "electronic_permittivity": 14.4, "refractive_index_at_589_nm": 3.73, "refractive_index_at_589_nm_by_polarisation": {"along a": 2.43, "along b": 6.55, "along c": 2.2}, "birefringence_at_long_wavelengths": 3.602, "birefringence_at_589_nm": 4.348, "abbe_number": null, "onset_of_direct_absorption_at_1_per_μm_eV": 1.9, "onset_above_band_gap_eV": 0.06, "onset_of_direct_absorption_at_10_per_μm_eV": 1.93, "direct_absorption_at_589_nm_per_μm": 99, "efficiency_of_an_ideal_solar_cell_0.5_μm_thick_by_direct_absorption_percent": 24.4}, "structure": {"cell": {"a": 3.59, "b": 3.694, "c": 10.991}, "sites": [["Os", "2a", 0, 0, 0], ["O", "2d", 0.5, 0, 0.5], ["Cl", "4j", 0.5, 0, 0.1435]], "relaxed_in": "r²SCAN+rVV10", "starting_structure": "a calculated one from the Materials Project"}, "ground_state": {"method": "r²SCAN+rVV10", "program": "dft", "energy_above_hull_meV_per_atom": 0, "magnetic_order": "antiferromagnetic"}, "notes_on_the_results": {"notes": ["Every transition is moved up by 1.19 eV, which makes the least direct gap 1.87 eV, as in HSE06. The band gap in HSE06 is 1.84 eV, and without phonons nothing is absorbed between the two.", "The transition across r²SCAN+rVV10's least direct gap is weak: its Kane energy 2|p|²/m is 0.05 eV, as a mean over polarisations (0.00 along a, 0.13 along b and 0.02 along c). The first transition at that point whose mean Kane energy is 1 eV or more lies 0.10 eV higher. But absorption is strong just above that gap, so the transition across the least direct gap doesn't describe the edge.", "Some polarisation reaches 1 per μm at 1.88 eV, and at 2.77 eV all of them do, a spread of 0.89 eV. By axis, it is first reached at 1.95 eV along a, 1.88 eV along b and 2.75 eV along c.", "Up to 9 eV, the mean ε₂, smoothed, has peaks of 85 at 2.0 eV, 7.3 at 6.6 eV and 4.8 at 8.7 eV.", "Light of 589 nm lies above the direct gap, so the index there is the real part of a complex one, which we haven't tested and which can change fast with the wavelength. The mean index doesn't rise from 656 nm to 486, where it is 6.61 and 2.07, so it has no Abbe number.", "The mean indices, the absorption, its onsets and the efficiency are from n and k averaged over the three principal polarisations, whose permittivities are the eigenvalues of the complex tensor. The electronic permittivity is the mean of those eigenvalues in the static limit, and so needn't be the mean index squared. At 589 nm the three polarisations have indices of 2.20, 2.43 and 6.55, and coefficients 4πk/λ of 0.44, 2.0 and 295 per μm. Where the polarisations differ much, a real film or powder can be far from their mean, depending on its grains' size and orientation. Strong transitions at lower photon energies push at least one polarisation's ε₁ near or below zero there. Local fields and those transitions' lifetimes would move and weaken that resonance, so the values at this wavelength are only rough.", "Sunlight (AM1.5G) offers 18.6 mA/cm² above the band gap of 1.84 eV, of which a film 500 nm thick on a mirror, with no reflection at its front, absorbs 17.2. With only the radiative loss of a perfect absorber with that gap, a film's efficiency would be 24.4%. That is as uncertain as the absorption near the edge.", "Part of the solar current comes from photon energies at which a polarisation has a negative ε₁, and a flat face would reflect over 90% of its light. Leaving those k out would lower the efficiency from 24.4 to 17.9%.", "The shift exceeds the gap that it corrects, so the strength of the absorption near the edge is uncertain. Where that absorption is strong, the index is uncertain too, even at long wavelengths. In a magnet one shift for all transitions is crude, and those within an ion's own shell, which colour many such crystals, are missing. Local fields would lower the index and the absorption most for light polarised perpendicular to its layers. In our tests on four layered semiconductors, that index less the one within the layers was 0.2 to 0.6 too high, so a large birefringence may be half the real one, and a small one many times too small or of the wrong sign. If p, d or f levels of Os form a band edge, spin–orbit coupling mixes them, which can brighten a weak or forbidden transition, though not one that parity forbids, and can shrink the spread between polarisations.", "The remaining notes are on the crystal's structure and ground state.", "By the formula's charges, its Os has four 5d electrons, and in an octahedron spin–orbit coupling usually leaves such an ion with no moment (J = 0). So the real crystal may well have no moments on Os, and no order of them. In our tests K₂OsBr₆ and Ba₂YIrO₆ kept their moments even with the coupling, though both are really non-magnetic (Warzanowski et al., doi:10.1103/PhysRevB.108.125120, 2023; and Hammerath et al., arXiv:1707.06027, 2017)."]}, "run_times": {"this_property": ["HSE06 single point with band energies (8 atoms, 48 k-points, bands at 3 k-points, spin-polarised): 15 s on 16 vCPUs (AMD EPYC).", "r²SCAN+rVV10 single point with independent-particle optics, 2 runs (8 atoms, 288 k-points, spin-polarised): 27 s (1 k-point for the optics, 22 empty bands) and 4.6 min (40 empty bands) on 16 vCPUs (AMD EPYC).", "Together these used 85 vCPU-minutes."]}}